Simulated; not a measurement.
{"material": "amorphous SiO₂/largely crystalline HfO₂ with an oxide layer of 75% Na and 25% Li", "family": "dipole layers between amorphous silica and largely crystalline hafnia", "design": {"dopant": "Li", "codopant": "Na", "share": 75}, "added_cations_1e14_per_cm2": {"Li": 1.81, "Na": 5.44}, "method": "Learned potentials made this structure. NEP89 quenched the two films, and PET-MAD relaxed them, and then, with every mass set to 25 u, melted the middle of the stack at 5000 K, held it at 3200 K for 4.5 ps, cooled it to 1400 K in 9 ps and then to 100 K, and relaxed it. r²SCAN at 500 eV (PAW, Γ point, dipole correction) then relaxed it for up to 12 steps, towards 0.12 eV/Å. Atoms tagged 0 stayed where the potentials put them, and those tagged 2 moved as one body. The undoped stacks' and crystalline oxides' values were calculated beforehand in the DFT code, with the same PAW files. A threshold shift is the vacuum step of a blank, which is the same stack with a layer of HfO₂, less this stack's.", "check_against_measurements": "This method missed its check: for six elements, differences between mean shifts were 0.32 V off, where 0.25 was allowed and predicting no change gives 0.44. That supports a large change's direction, and not its size. The other quantities are unchecked. No measured shift was compared for Li. No measured shift was compared for Na.", "limits": "There is no silicon channel, gate metal or fixed charge, and the layer was put at the interface by hand. The potentials have no explicit long-range electrostatics. PET-MAD's energies favour large dipoles more than r²SCAN's do, so it probably exaggerates differences between layers. The slab's free faces can set its gap. The melt's height is fixed by an assumed volume for each oxide, which the added thickness mostly repeats.", "note": "This is one small glass. Its step scatters from glass to glass by 0.6 to 1.2 V, depending on the layer, so only the mean of many is a prediction. A state's shares are as the DFT code divides it among the atoms, and another division would give other shares.", "zero_of_the_shifts": "The blank only adds HfO₂ to HfO₂, which should shift nothing, yet its vacuum step lies 0.26 ± 0.05 V from that of the stack with no layer, for an unknown cause. So the zero of these shifts is unsure by about that much, and those from the blank were mostly more negative than the measured ones.", "threshold_shift_of_all_cells_V": {"mean": -1.454, "standard_error": 0.088, "cells": 125, "mean_from_the_stack_with_no_layer": -1.189}, "r2SCAN": {"vacuum_step_hafnia_less_silica_eV": -0.878, "slab_gap_eV": 4.31, "highest_filled_state_shares": {"O": 0.95, "Si": 0.0, "Hf": 0.05, "Na": 0.0, "Li": 0.0}, "lowest_empty_state_shares": {"O": 0.5, "Si": 0.02, "Hf": 0.43, "Na": 0.04, "Li": 0.01}, "threshold_shift_V": -0.802, "largest_force_left_eV_per_angstrom": 0.092, "dopants": {"Li": {"effective_coordination_number": 3.4, "oxygen_bond_angstrom": 1.983, "share_of_its_oxygens_on_Si": 0.86, "share_of_its_oxygens_on_Hf": 0.43}, "Na": {"effective_coordination_number": 4.72, "oxygen_bond_angstrom": 2.424, "share_of_its_oxygens_on_Si": 0.77, "share_of_its_oxygens_on_Hf": 0.31}}, "Si_O_Si_bridges": 44, "oxygens_on_one_Si": 9, "O_O_bonds": 0}, "structure_from_the_learned_potentials": {"cell_angstrom": [10.5, 10.5, 28.0], "elements": "O O Si O O Si O Si Si O O O Si O O O O O O O O O O Si O O O O O Si Si O Si Si O O O O Si O O O O Si Si O Si Si Si O O Si Si O Si O O O Si O O O Si O Si O O Si O O O Si O O Hf O O O Hf O Hf O O O O O O Hf O O Hf O O O O O Hf O Hf O Hf O Hf O Hf Hf O Hf Hf Hf O Hf O O Hf O O Hf O Hf O Hf O O O O O O O O Hf Hf O Hf O O O O Hf O Hf O O O Na Li O Na Na O O O Na Na Na Li", "tags": "101110010000011110111100011001100101111000100010100000101101001000011010121221211211122112111121122211222212222121212122112212211112111222211212111111111111", "positions_angstrom": [[7.833, 6.21, 13.689], [4.267, 9.809, 8.868], [1.62, 8.4, 13.549], [2.543, 4.041, 14.344], [1.425, 10.011, 13.323], [1.011, 0.326, 6.821], [6.202, 9.382, 6.948], [8.052, 0.359, 12.379], [4.406, 6.244, 7.29], [1.91, 1.123, 5.72], [3.037, 5.492, 7.681], [6.726, 3.792, 5.26], [10.164, 8.204, 6.708], [1.045, 6.415, 10.096], [9.703, 0.626, 12.332], [1.216, 4.238, 12.011], [8.67, 3.75, 11.535], [7.624, 4.59, 7.678], [2.253, 8.47, 9.852], [6.824, 7.079, 11.353], [4.608, 4.986, 16.116], [2.575, 0.64, 10.451], [8.337, 10.475, 7.939], [10.288, 6.881, 9.25], [7.386, 8.302, 8.987], [1.985, 3.853, 9.463], [7.914, 9.446, 11.499], [5.408, 3.419, 7.542], [9.9, 5.67, 8.244], [2.311, 7.261, 10.949], [6.595, 6.875, 12.971], [10.489, 1.35, 7.527], [3.357, 1.663, 6.246], [2.526, 4.312, 10.968], [8.288, 2.269, 6.607], [3.622, 3.317, 11.552], [3.142, 5.814, 11.029], [10.305, 4.199, 14.276], [7.798, 8.104, 10.563], [9.252, 4.658, 5.756], [2.946, 2.609, 7.527], [0.332, 9.541, 6.095], [1.283, 7.485, 12.287], [2.288, 4.052, 7.856], [7.985, 3.82, 6.288], [8.599, 2.178, 9.242], [7.829, 2.813, 10.596], [4.647, 9.438, 7.327], [2.713, 9.946, 9.431], [0.233, 6.815, 6.073], [1.908, 10.267, 8.045], [6.268, 4.406, 8.531], [8.918, 1.454, 7.845], [4.84, 5.424, 5.924], [1.166, 3.665, 13.561], [10.433, 8.205, 8.323], [3.655, 8.084, 11.781], [6.496, 3.601, 9.916], [7.622, 9.087, 7.602], [9.196, 7.264, 10.416], [4.16, 0.255, 6.474], [5.475, 5.844, 8.498], [0.271, 0.675, 13.58], [4.175, 7.852, 7.08], [10.364, 5.351, 6.712], [8.543, 8.26, 6.549], [1.026, 4.237, 6.855], [4.381, 7.717, 13.149], [7.623, 0.505, 13.943], [4.233, 2.712, 5.33], [7.301, 1.48, 11.421], [5.255, 3.833, 5.945], [6.488, 6.223, 16.982], [6.733, 0.634, 22.679], [3.088, 3.621, 16.31], [6.736, 4.134, 22.689], [1.481, 0.632, 22.68], [9.559, 2.169, 17.193], [2.777, 9.374, 22.311], [8.235, 10.227, 17.531], [4.515, 6.101, 17.814], [9.503, 2.382, 20.92], [5.411, 0.413, 19.054], [0.082, 0.629, 19.12], [2.769, 7.303, 17.598], [9.174, 7.634, 22.732], [6.781, 5.88, 20.728], [6.374, 3.847, 16.64], [5.636, 4.585, 18.741], [6.778, 9.384, 20.722], [1.185, 5.924, 18.456], [4.685, 2.488, 15.909], [0.452, 9.275, 17.062], [5.529, 7.518, 19.03], [6.782, 2.39, 20.726], [6.686, 1.898, 17.127], [9.724, 4.026, 16.313], [1.529, 5.878, 20.728], [2.78, 2.378, 22.313], [6.733, 7.635, 22.681], [6.525, 9.296, 18.436], [2.943, 2.061, 17.882], [8.029, 9.38, 22.306], [4.249, 9.376, 20.92], [0.115, 0.632, 21.206], [8.03, 2.38, 22.31], [5.61, 9.645, 16.789], [8.03, 5.881, 22.313], [2.778, 5.876, 22.315], [0.115, 7.631, 21.207], [3.923, 7.628, 22.738], [4.61, 0.869, 17.193], [3.928, 4.126, 22.74], [1.166, 2.027, 13.361], [5.364, 7.628, 21.21], [0.243, 7.575, 19.149], [4.252, 5.878, 20.927], [8.268, 1.135, 15.918], [1.481, 7.628, 22.683], [0.118, 4.131, 21.21], [10.44, 5.828, 16.921], [9.797, 9.31, 18.556], [9.174, 0.628, 22.731], [9.501, 9.382, 20.914], [2.88, 4.835, 18.021], [3.922, 0.623, 22.733], [1.532, 2.388, 20.726], [5.872, 8.334, 13.451], [0.341, 4.099, 19.071], [0.805, 7.994, 14.852], [2.124, 8.697, 16.323], [5.369, 4.13, 21.214], [1.106, 3.287, 16.563], [1.008, 2.29, 18.395], [3.086, 10.348, 16.356], [4.254, 2.381, 20.926], [1.528, 9.379, 20.724], [9.177, 4.129, 22.734], [5.363, 0.628, 21.208], [8.175, 7.914, 18.651], [7.412, 6.034, 18.7], [1.485, 4.131, 22.688], [3.178, 8.143, 14.229], [9.502, 5.881, 20.924], [9.906, 5.735, 11.989], [4.085, 4.517, 13.039], [7.917, 3.353, 15.34], [3.2, 1.208, 12.499], [4.324, 2.04, 9.751], [5.047, 6.164, 13.168], [8.162, 4.411, 17.778], [10.052, 0.663, 14.992], [9.188, 7.296, 15.339], [8.084, 2.25, 18.949], [0.568, 1.865, 10.488], [8.367, 4.186, 13.46]]}, "structure_after_r2SCAN": {"cell_angstrom": [10.5, 10.5, 28.0], "elements": "O O Si O O Si O Si Si O O O Si O O O O O O O O O O Si O O O O O Si Si O Si Si O O O O Si O O O O Si Si O Si Si Si O O Si Si O Si O O O Si O O O Si O Si O O Si O O O Si O O Hf O O O Hf O Hf O O O O O O Hf O O Hf O O O O O Hf O Hf O Hf O Hf O Hf Hf O Hf Hf Hf O Hf O O Hf O O Hf O Hf O Hf O O O O O O O O Hf Hf O Hf O O O O Hf O Hf O O O Na Li O Na Na O O O Na Na Na Li", "tags": "101110010000011110111100011001100101111000100010100000101101001000011010121221211211122112111121122211222212222121212122112212211112111222211212111111111111", "positions_angstrom": [[7.824, 6.062, 13.583], [4.267, 9.809, 8.868], [1.595, 8.258, 13.391], [2.513, 3.865, 14.162], [1.382, 9.856, 13.14], [1.011, 0.326, 6.821], [6.202, 9.382, 6.948], [8.005, 0.276, 12.252], [4.406, 6.244, 7.29], [1.91, 1.123, 5.72], [3.037, 5.492, 7.681], [6.726, 3.792, 5.26], [10.164, 8.204, 6.708], [1.082, 6.352, 9.98], [9.649, 0.534, 12.158], [1.208, 4.138, 11.878], [8.647, 3.681, 11.516], [7.624, 4.59, 7.678], [2.276, 8.41, 9.764], [6.817, 6.95, 11.265], [4.582, 4.69, 15.821], [2.563, 0.578, 10.464], [8.337, 10.475, 7.939], [10.288, 6.881, 9.25], [7.386, 8.302, 8.987], [1.981, 3.79, 9.433], [7.835, 9.356, 11.445], [5.408, 3.419, 7.542], [9.9, 5.67, 8.244], [2.347, 7.168, 10.823], [6.582, 6.731, 12.881], [10.489, 1.35, 7.527], [3.357, 1.663, 6.246], [2.562, 4.234, 10.913], [8.288, 2.269, 6.607], [3.653, 3.236, 11.499], [3.18, 5.727, 10.905], [10.271, 4.045, 14.092], [7.779, 8.019, 10.532], [9.252, 4.658, 5.756], [2.946, 2.609, 7.527], [0.332, 9.541, 6.095], [1.308, 7.339, 12.138], [2.288, 4.052, 7.856], [7.985, 3.82, 6.288], [8.599, 2.178, 9.242], [7.796, 2.772, 10.569], [4.647, 9.438, 7.327], [2.708, 9.909, 9.42], [0.233, 6.815, 6.073], [1.908, 10.267, 8.045], [6.268, 4.406, 8.531], [8.918, 1.454, 7.845], [4.84, 5.424, 5.924], [1.13, 3.514, 13.396], [10.433, 8.205, 8.323], [3.692, 7.987, 11.657], [6.481, 3.583, 9.904], [7.622, 9.087, 7.602], [9.211, 7.233, 10.424], [4.16, 0.255, 6.474], [5.475, 5.844, 8.498], [0.24, 0.526, 13.385], [4.175, 7.852, 7.08], [10.364, 5.351, 6.712], [8.543, 8.26, 6.549], [1.026, 4.237, 6.855], [4.382, 7.586, 13.033], [7.55, 0.35, 13.797], [4.233, 2.712, 5.33], [7.241, 1.418, 11.335], [5.255, 3.833, 5.945], [6.465, 5.914, 16.673], [6.704, 0.322, 22.362], [3.067, 3.319, 16.074], [6.707, 3.821, 22.372], [1.453, 0.32, 22.362], [9.535, 1.906, 16.972], [2.749, 9.062, 21.993], [8.213, 9.952, 17.264], [4.494, 5.8, 17.517], [9.474, 2.07, 20.603], [5.375, 0.097, 18.748], [0.045, 0.333, 18.826], [2.748, 7.01, 17.366], [9.146, 7.322, 22.414], [6.752, 5.568, 20.41], [6.352, 3.586, 16.362], [5.602, 4.293, 18.442], [6.749, 9.071, 20.405], [1.184, 5.637, 18.184], [4.663, 2.195, 15.583], [0.453, 9.056, 16.821], [5.525, 7.214, 18.715], [6.753, 2.078, 20.408], [6.65, 1.653, 16.892], [9.709, 3.768, 16.11], [1.501, 5.566, 20.41], [2.751, 2.065, 21.996], [6.705, 7.323, 22.364], [6.503, 9.004, 18.114], [2.933, 1.771, 17.602], [8.001, 9.068, 21.989], [4.221, 9.064, 20.603], [0.087, 0.319, 20.889], [8.002, 2.068, 21.993], [5.622, 9.394, 16.464], [8.001, 5.568, 21.995], [2.75, 5.563, 21.998], [0.086, 7.318, 20.889], [3.894, 7.316, 22.42], [4.605, 0.604, 16.906], [3.899, 3.814, 22.422], [1.13, 1.881, 13.167], [5.335, 7.316, 20.892], [0.213, 7.275, 18.843], [4.224, 5.566, 20.61], [8.231, 0.888, 15.716], [1.453, 7.315, 22.365], [0.09, 3.819, 20.893], [10.431, 5.574, 16.66], [9.766, 9.018, 18.276], [9.146, 0.316, 22.414], [9.472, 9.07, 20.597], [2.872, 4.535, 17.749], [3.894, 0.31, 22.416], [1.504, 2.075, 20.409], [5.868, 8.189, 13.364], [0.32, 3.8, 18.754], [0.769, 7.788, 14.658], [2.119, 8.431, 16.122], [5.34, 3.818, 20.896], [1.086, 2.984, 16.283], [0.982, 1.978, 18.107], [3.075, 10.072, 16.11], [4.226, 2.068, 20.609], [1.499, 9.066, 20.406], [9.149, 3.817, 22.416], [5.335, 0.316, 20.89], [8.155, 7.613, 18.294], [7.383, 5.763, 18.404], [1.456, 3.818, 22.371], [3.15, 7.978, 14.085], [9.474, 5.568, 20.606], [9.899, 5.617, 11.937], [4.128, 4.334, 13.046], [7.911, 3.117, 15.104], [3.247, 1.11, 12.497], [4.352, 1.947, 9.73], [5.035, 6.028, 13.054], [8.139, 4.134, 17.53], [10.024, 0.466, 14.791], [9.2, 7.058, 15.205], [8.066, 1.986, 18.674], [0.599, 1.874, 10.423], [8.345, 4.055, 13.362]]}, "run_times": ["melt and quench of 2 cells with the learned potential PET-MAD, 64 runs (156 atoms): 2,071 to 7,393 s each on 4 vCPUs (AMD EPYC, Intel Xeon).", "r²SCAN relaxation, 126 runs (156 atoms): 105 to 1,042 s each on 16 vCPUs (AMD EPYC, Intel Xeon).", "HSE06 single point, 4 runs (156 atoms): 309 to 415 s each on 16 vCPUs (AMD EPYC)."]}